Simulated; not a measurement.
{"formula": "BiSbO4", "space_group": "C2/c", "property": "the optical frequencies, with the atoms that move in each", "method": {"name": "lattice dynamics at Γ, starting from the crystal as relaxed in r²SCAN+rVV10", "program": "our DFT code", "run_in": "r²SCAN+rVV10", "as_run": ["Our DFT code calculated the vibrations at Γ from displacements in r²SCAN+rVV10, for the relaxed crystal."], "in_general": "The harmonic frequencies at the zone centre of the primitive cell are calculated in the ground state's own method and magnetic order, for a metal or an insulator. They leave out the longitudinal shift, anharmonicity and the rest of the zone, so they can't show that a crystal is stable. Against 15 or more crystals' measurements, r²SCAN's and HSE06's highest frequency was typically 2 or 3% off, more if soft. Our DFT code gives the force constants, or VASP the forces on displaced atoms, from which our own scripts take them. The scripts impose the crystal's symmetry and the acoustic sum rule, and find the modes."}, "notes": ["Our DFT code calculated the vibrations at Γ from displacements in r²SCAN+rVV10, for the relaxed crystal."], "structure": {"cell": {"a": 12.012, "b": 4.904, "c": 5.456, "beta": 105.82}, "sites": [["Bi", "4e", 0, 0.242, 0.25], ["Sb", "4c", 0.25, 0.25, 0], ["O", "8f", 0.0958, 0.0935, 0.9621], ["O", "8f", 0.1874, 0.4498, 0.6721]], "relaxed_in": "r²SCAN+rVV10", "starting_structure": "a measured one from the Crystallography Open Database"}, "values": {"lowest_optical_vibration_at_Γ_in_cm⁻¹": 59, "highest_vibration_at_Γ_without_the_longitudinal_shift_in_cm⁻¹": 776}, "notes_on_the_results": {"notes": ["Optical vibrations at Γ in cm⁻¹, each with the element that has the largest share of its kinetic energy: 59 (99% Bi), 78 (44% Bi), 124 (46% Sb), 142 (99% Bi), 143 (68% Bi), 156 (43% O), 169 (70% O), 200 (66% O), 212 (83% Sb), 228 (99% O), 255 (81% O), 260 (99% O), 265 (76% O), 274 (81% Sb), 285 (67% Sb), 317 (99% O), 334 (92% O), 378 (88% O), 399 (99% O), 409 (82% O), 426 (59% O), 426 (100% O), 453 (100% O), 475 (100% O), 519 (93% O), 583 (100% O), 610 (100% O), 629 (95% O), 643 (93% O), 671 (94% O), 706 (95% O), 733 (100% O), 776 (100% O). In a polar crystal these are the transverse frequencies.", "Each element's frequency in cm⁻¹, if one of its atoms moved in every primitive cell, all in step, with the other atoms held, as a root mean square over sites and directions: Bi 125, Sb 269 and O 476. The root mean square of all the frequencies at Γ, with the three acoustic ones as zero, is 407 cm⁻¹."]}, "run_times": {"this_calculation": ["Our DFT code, r²SCAN+rVV10 finite-difference Γ-point phonons with their ground state (12 atoms, 60 k-points): 55 s on 16 vCPUs (Intel Xeon)."]}}